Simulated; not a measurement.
{"formula": "MgHfNiZn", "space_group": "F-43m", "property": "relaxed structure and formation energy", "method": {"name": "r²SCAN", "program": "dft", "known_error": "On alloys and other crystals with few anions or none in our tests, it missed measured formation enthalpies by 0.05 eV per atom and volumes by 1.5% on average. Its competing phases and elements may have used any of our builds. Put on one zero, their energies agreed within 0.13 meV per atom in nine of ten, but about one magnetic run in fifty ended in another state."}, "notes": ["A learned potential took the relaxation's first steps, and DFT finished it. No distortion of lower symmetry was looked for, except any that an order of spins or orbitals brings, so the crystal may be unstable against one.", "The values with spin–orbit coupling rest on a further run, with no atom moved. All the others leave it out.", "The hull is built from a list of measured and predicted phases of these elements, in the same method. Most of those were relaxed by a learned potential and then loosely by DFT, which in a few left the potential's cell as it was.", "In our tests the cohesive energies of 22 transition metals missed by 0.4 eV per atom on average, and a compound carries its elements' errors in proportion.", "The states at the Fermi level are averaged over about 0.1 eV.", "Our list of phases has no other structure of this formula, so none was compared."], "values": {"formation_energy_eV_per_atom": -0.25, "energy_above_hull_meV_per_atom": 80, "cohesive_energy_eV_per_atom": 3.8, "band_gap_eV": 0.0, "states_at_fermi_level_per_eV_per_atom": 0.51, "unenhanced_sommerfeld_coefficient_mJ_per_K2_per_mol_of_atoms": 1.2, "density_g_per_cm3": 8.64, "volume_Å3_per_atom": 15.71, "magnetic_order": "none", "formation_energy_with_spin_orbit_eV_per_atom": -0.25, "band_gap_with_spin_orbit_eV": 0.0, "states_at_fermi_level_with_spin_orbit_per_eV_per_atom": 0.53, "dimensions_of_bonding": 3, "is_polar": false, "nearest_neighbours_Å": {"Hf–Ni": 2.73, "Mg–Ni": 2.73, "Mg–Zn": 2.73}, "neighbours": {"Mg": "4 Ni at 2.73 Å, 4 Zn at 2.73 Å and 6 Hf at 3.16 Å", "Hf": "4 Ni at 2.73 Å, 4 Zn at 2.73 Å and 6 Mg at 3.16 Å", "Ni": "4 Mg at 2.73 Å, 4 Hf at 2.73 Å and 6 Zn at 3.16 Å", "Zn": "4 Mg at 2.73 Å, 4 Hf at 2.73 Å and 6 Ni at 3.16 Å"}, "lowest_mixture_of_other_formulas": [{"formula": "HfNiZn", "space_group": "P-62m", "share_of_atoms": 0.75, "formation_energy_eV_per_atom": -0.44, "structure_is_from": "Alexandria"}, {"formula": "Mg", "share_of_atoms": 0.25}], "energy_above_that_mixture_meV_per_atom": 80}, "structure": {"cell": {"a": 6.31}, "sites": [["Mg", "4a", 0, 0, 0], ["Hf", "4b", 0.5, 0.5, 0.5], ["Ni", "4c", 0.25, 0.25, 0.25], ["Zn", "4d", 0.75, 0.75, 0.75]], "relaxed_in": "r²SCAN", "before_relaxation": {"source": "a calculated one from the Open Quantum Materials Database", "space_group": "F-43m", "cell": {"a": 6.361}, "sites": [["Mg", "4a", 0, 0, 0], ["Hf", "4b", 0.5, 0.5, 0.5], ["Ni", "4c", 0.25, 0.25, 0.25], ["Zn", "4d", 0.75, 0.75, 0.75]]}}, "notes_on_the_results": {"notes": ["The formation energy is relative to hcp Mg, hcp Hf, ferromagnetic fcc Ni and hcp Zn.", "No lower state came from starting with parallel or opposed spins."]}, "run_times": {"relaxation_and_ground_state": ["The learned potential PET-OMat, first guess at the structure, which DFT may not use (4 atoms): 9 s on 4 vCPUs (AMD EPYC).", "r²SCAN single point, 7 runs: from 6 s (4 atoms, 8×8×8 k-mesh, light settings) to 30 s (8 atoms, 256 k-points, spin-polarised, light settings) on 4 vCPUs (Intel Xeon), summing to 94 s.", "r²SCAN relaxation, 2 runs (4 atoms, 4 steps): 12 s (9×9×9 k-mesh) and 20 s (15×15×15 k-mesh) on 4 vCPUs (Intel Xeon).", "r²SCAN single point with band energies (4 atoms, 9×9×9 k-mesh, bands at 132 k-points): 11 s on 4 vCPUs (AMD EPYC).", "r²SCAN single point with density of states (4 atoms, 13×13×13 k-mesh): 12 s on 4 vCPUs (Intel Xeon).", "r²SCAN+SOC single point with density of states (4 atoms, 13×13×13 k-mesh): 12 s on 16 vCPUs (Intel Xeon).", "Together these used 14 vCPU-minutes."]}}